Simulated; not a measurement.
{"material": "amorphous Si₆₉H₃₁ at 1.891 g/cm³", "nominal_atomic_percent": {"H": 31.0, "Si": 69.0}, "how_its_cells_were_made": "Learned potentials (NEPs) cooled 6 melts of about 129 atoms (starting temperature 2000 to 2600 K) at 4.4 to 79 K/ps, at the stated density. Of several coolings of each, the amorphous one of lowest energy was annealed by the learned potential PET-MAD. The amorphous ones were 6 from NEP89. VASP, in r²SCAN+rVV10 without spin, then relaxed each glass's atoms at 0 K. Springs hindered gas molecules from forming while it was hot. The density is an input. So fast a quench leaves far more dangling bonds than a real film has, and the composition may really crystallise or unmix.", "cell": "Number 6 of 6. One cell's values scatter about the glass's.", "atoms_in_the_cell": {"H": 40, "Si": 89}, "structure": {"method": "A learned potential's quench, last relaxed in r²SCAN+rVV10 by our DFT code.", "cubic_cell_side_angstrom": 13.065, "positions_angstrom": {"H": [[2.05, 0.72, 6.04], [10.29, 3.76, 3.27], [12.16, 8.21, 2.08], [9.39, 1.56, 12.06], [1.75, 0.87, 9.88], [3.26, 0.27, 2.29], [2.97, 11.4, 13.0], [0.84, 1.32, 12.46], [12.66, 11.64, 1.99], [9.17, 12.06, 1.64], [9.99, 12.31, 4.22], [12.18, 10.67, 11.61], [0.72, 1.14, 1.67], [5.26, 11.06, 11.93], [3.65, 1.76, 12.9], [11.16, 0.14, 12.84], [10.01, 8.34, 2.39], [12.82, 7.94, 12.83], [8.79, 2.89, 6.24], [11.74, 10.92, 5.58], [11.18, 8.85, 11.89], [5.55, 1.21, 0.47], [10.48, 1.69, 4.35], [9.4, 12.1, 11.72], [7.01, 3.38, 1.18], [0.76, 12.05, 10.66], [11.94, 7.24, 10.4], [5.17, 0.14, 2.46], [2.71, 12.44, 10.4], [12.09, 11.33, 8.58], [7.23, 11.62, 0.28], [12.35, 0.23, 4.74], [8.9, 1.3, 9.86], [1.53, 0.8, 3.84], [7.79, 1.0, 12.74], [4.37, 10.09, 1.45], [10.94, 2.27, 9.12], [10.46, 1.11, 6.66], [1.41, 12.35, 7.84], [8.17, 9.04, 1.19]], "Si": [[9.04, 11.83, 5.27], [4.91, 9.36, 2.65], [4.42, 10.14, 9.04], [13.0, 7.6, 3.16], [11.89, 3.1, 0.17], [3.03, 8.42, 12.41], [4.78, 9.55, 11.26], [4.28, 4.63, 11.74], [11.26, 6.6, 4.4], [9.71, 7.95, 7.56], [0.9, 5.29, 11.35], [3.07, 3.12, 0.13], [6.17, 2.28, 8.78], [8.14, 4.25, 6.19], [4.69, 6.75, 12.95], [7.64, 6.3, 2.57], [6.53, 0.67, 2.73], [5.38, 7.1, 2.12], [9.28, 7.48, 9.76], [12.27, 8.52, 7.61], [12.19, 5.83, 9.95], [0.96, 11.09, 2.25], [6.33, 10.54, 7.78], [7.41, 11.72, 9.54], [12.75, 3.18, 6.0], [8.03, 0.79, 8.75], [9.34, 7.75, 3.59], [5.64, 7.2, 6.54], [9.8, 9.03, 11.39], [11.96, 1.62, 4.32], [5.34, 12.25, 6.4], [3.49, 5.76, 9.7], [10.98, 12.22, 9.01], [0.77, 8.98, 9.46], [0.45, 4.26, 2.76], [0.82, 2.02, 9.9], [2.86, 1.82, 6.63], [6.87, 12.55, 4.7], [6.17, 4.18, 7.45], [8.01, 4.85, 11.28], [7.51, 8.76, 6.69], [2.87, 5.89, 5.52], [3.31, 9.49, 4.37], [11.68, 1.24, 9.9], [12.82, 2.17, 2.14], [11.05, 5.3, 0.64], [2.53, 9.41, 7.93], [13.05, 6.3, 7.78], [8.36, 9.59, 4.71], [5.56, 6.11, 8.6], [5.11, 4.85, 5.46], [9.47, 11.2, 10.54], [1.22, 3.04, 7.8], [1.37, 6.2, 1.92], [7.04, 4.58, 4.08], [3.49, 3.14, 4.75], [4.53, 0.82, 7.92], [1.39, 4.2, 4.81], [7.68, 11.98, 1.65], [1.88, 10.39, 0.11], [12.96, 10.13, 5.93], [1.7, 11.29, 6.82], [10.86, 1.38, 12.08], [11.67, 5.23, 6.28], [9.67, 5.56, 7.38], [13.06, 6.49, 0.02], [2.34, 12.74, 3.3], [3.99, 3.56, 2.4], [7.13, 6.73, 10.14], [6.35, 8.0, 11.87], [6.33, 3.01, 2.47], [0.54, 10.67, 11.19], [5.76, 12.4, 11.04], [9.67, 13.03, 7.23], [3.96, 12.37, 9.61], [2.13, 5.22, 7.79], [0.94, 2.85, 12.14], [6.21, 3.24, 11.05], [3.48, 8.08, 6.19], [0.99, 9.47, 3.94], [8.74, 5.92, 0.35], [11.25, 4.86, 2.9], [9.91, 5.21, 9.78], [3.34, 11.68, 5.19], [6.39, 1.23, 12.31], [3.55, 5.86, 2.98], [1.97, 7.3, 10.65], [8.35, 8.24, 13.01], [6.79, 10.59, 3.34]]}}, "density": {"method": "It's an input.", "g_per_cm3": 1.89}, "pressure": {"method": "The static pressure at that density, in r²SCAN+rVV10 by our DFT code.", "known_error": "It was within 1.5 GPa of VASP's in 19 films. It depends on the quench, and isn't a prediction of a deposited film's stress.", "gpa": -0.3}, "thermal_conductivity": {"method": "Calculated by the harmonic theory of Allen and Feldman, in r²SCAN+rVV10 without spin, by our plane-wave PAW DFT code. That relaxed the cell's atoms again at its volume, to 0.003 eV/Å, and found its force constants by perturbation theory, at 500 eV and the k-point (¼, ¼, ¼). They were interpolated to 4×4×4 wavevectors, with the long-ranged forces of the Born charges. A mode's diffusivity sums its couplings to the others by the heat flux, and we gave that sum's delta function a Gaussian's standard deviation of 1.1 meV, which is four spacings of the lower half of the modes. The modes have Bose–Einstein statistics, and the structure is frozen at every temperature. Anharmonicity, the long free paths of sound waves, any electrons' heat and a film's interfaces are left out.", "known_error": "It failed its check, and can read far too low. For 17 films of silicon nitride, silicon and carbon at room temperature, it gave a median 0.7 of the measured value, and 0.4 to 1.0 for eight in ten. It told them apart no better than one constant does. Hydrogenated silicon came out at a third of the measured value, and a bulk diamond-like carbon at under a tenth. Three carbon films read 0.8 to 1.5 at room temperature, and 0.4 to 0.9 at 100 K.", "at_300_k_w_per_m_k": 0.483, "along_x_y_and_z_at_300_k_w_per_m_k": [0.487, 0.434, 0.527], "by_temperature_w_per_m_k": {"100 K": 0.304, "150 K": 0.386, "200 K": 0.434, "250 K": 0.464, "300 K": 0.483, "400 K": 0.504, "500 K": 0.516, "600 K": 0.522}}, "dielectric_response": {"method": "Perturbation theory in r²SCAN+rVV10 by our DFT code, on a shifted 2×2×2 mesh, with the ions' part from the harmonic modes at Γ. One soft mode can dominate that part in a cell.", "known_error": "These weren't checked against measurements, and defect levels in a quenched cell's gap can inflate them. In 16 cells the electronic constant was a median 7% above that of a method in VASP, and the static one 11%.", "electronic_dielectric_constant": 10.9, "static_dielectric_constant": 12.3, "mean_born_charges_e": {"H": -0.62, "Si": 0.28}}, "run_times": ["r²SCAN+rVV10 relaxation, perturbation theory with a field and Allen–Feldman sums in our DFT code (129 atoms): 2,021 s on 16 vCPUs (AMD EPYC)."]}